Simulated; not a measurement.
{"material": "amorphous Si₈₆B₁₄ oxide", "family": "silicate glasses and oxynitrides", "design": {"base": "Si", "second": "B", "second_percent": 14, "third": null, "third_percent": 0, "fourth": null, "fourth_percent": 0, "nitrogen": 0}, "nominal_atomic_percent": {"B": 4.78, "O": 65.87, "Si": 29.35}, "method": "One cell of this glass, which learned potentials quenched from the melt and DFT then relaxed. One cell's values scatter about the glass's. Springs kept the hot anions from pairing. So fast a quench leaves more disorder than a real glass has, and the composition may really crystallise or unmix. VASP then calculated the cells in r²SCAN+rVV10 at one k-point, without spin. A cell counts as relaxed if no force is over 0.15 eV/Å. A learned potential proposes how the ions follow a strain or a field, and directions in which it slides are pinned. That can leave one cell's modulus a fifth too high. The moduli are Voigt's averages, an upper bound. Neighbours are counted within 1.32 times the cation's usual distance to its three nearest anions, and their means are over the cations. The mean bond length averages each kind of bond's median. The formation energy is from the elements' crystals and molecules, whose runs had their own cutoff and k-meshes, with no correction. The electrons' responses are plain r²SCAN's. The spectrum is of independent electrons on a finer mesh, with the empty bands raised by HSE06's shift. Tauc's line is fitted where α is 30,000 to 200,000 per cm, and no gap is given where it ends well below the cells' lowest transitions. The index is at 633 nm, from ε∞ in a finite field, with that spectrum's dispersion.", "check_against_measurements": {"summary": "Against measurements on dense films and bulk glasses of oxides and oxynitrides, this method's mean error, and its root-mean-square error in a change, were: density 1% low and 5% (45 cases); Young's modulus 18% low and 21% (29 cases); index 1% high and 3% (34 cases); dielectric constant κ 3% low and 37% (76 cases); Tauc gap 13% low and 23% (31 cases, and 1 with no value). Over amorphous materials of all sorts, they were 1% high and 2% for 50 bond lengths, and 1% high and 13% for 53 coordination numbers. No formation energy or thermal conductivity was compared.", "properties": {"density": {"bar": "met", "least_change_taken_as_resolved": "12%"}, "Young's modulus": {"bar": "missed, with an error in a change of 21% (23% among films), against a bar of 11% and 64% for predicting no change", "least_change_taken_as_resolved": "26%"}, "refractive index": {"bar": "missed, with an error in a change of 4.1% among films, against a bar of 3.5% and 19% for predicting no change", "least_change_taken_as_resolved": "7%"}, "dielectric constant κ": {"bar": "missed, with an error in a change of 37% (45% among films), against a bar of 15% and 90% for predicting no change", "least_change_taken_as_resolved": "57%"}, "Tauc gap": {"bar": "missed, with an error in a change of 23%, against a bar of 9% and 39% for predicting no change", "least_change_taken_as_resolved": "26%"}, "mean bond length": {"bar": "missed, with an error in a change of 2.7% among films, against a bar of 2% and 22% for predicting no change", "least_change_taken_as_resolved": "4%"}, "mean coordination number": {"bar": "missed, with an error in a change of 13% (15% among films), against a bar of 10% and 69% for predicting no change", "least_change_taken_as_resolved": "17%"}}}, "atoms_in_the_cell": {"B": 4, "O": 66, "Si": 30}, "density_g_per_cm3": 2.2, "youngs_modulus_gpa": 64.247, "mean_coordination": 3.882, "mean_bond_length_angstrom": 1.598, "formation_energy_ev_per_atom": -2.907, "static_dielectric_constant": 3.7, "refractive_index": 1.464, "tauc_gap_ev": 8.343, "bulk_modulus_gpa": 40.13, "shear_modulus_gpa": 26.05, "electronic_dielectric_constant": 2.121, "hse06_gap_between_levels_at_gamma_ev": 7.347, "failures": [], "structure_from_the_learned_potential": {"cubic_cell_side_angstrom": 11.353, "positions_angstrom": {"B": [[3.876, 2.528, 5.423], [2.911, 5.744, 1.295], [7.931, 6.605, 6.523], [5.44, 8.121, 9.777]], "O": [[1.967, 9.039, 0.089], [7.9, 1.853, 10.105], [10.179, 0.653, 10.648], [3.989, 10.123, 1.237], [2.902, 4.641, 2.122], [1.521, 2.95, 9.199], [0.415, 8.89, 2.363], [6.177, 4.891, 8.918], [4.548, 0.096, 7.651], [6.348, 11.169, 9.419], [8.41, 6.03, 9.569], [0.552, 9.573, 4.913], [9.614, 9.096, 3.928], [9.718, 9.872, 9.089], [2.013, 0.275, 0.331], [3.637, 4.527, 9.546], [2.796, 2.769, 0.109], [7.144, 9.351, 4.538], [5.635, 5.662, 2.663], [6.269, 8.661, 10.729], [3.493, 3.491, 4.547], [5.299, 4.637, 0.148], [8.517, 0.469, 7.903], [8.886, 9.588, 6.51], [10.825, 9.736, 0.138], [7.106, 8.988, 1.873], [8.188, 5.285, 6.948], [10.771, 2.536, 4.04], [1.106, 8.788, 7.362], [0.206, 5.05, 10.068], [1.119, 1.958, 2.092], [1.347, 6.106, 6.663], [3.979, 1.212, 5.042], [2.303, 5.717, 0.09], [3.062, 10.58, 3.705], [7.103, 7.157, 7.506], [7.065, 6.33, 0.544], [4.169, 2.774, 6.731], [10.184, 2.963, 9.588], [8.426, 7.23, 5.436], [8.254, 10.398, 11.294], [10.63, 6.748, 7.547], [3.503, 6.091, 4.166], [9.45, 5.339, 0.461], [0.212, 7.207, 0.261], [2.267, 10.848, 6.311], [10.996, 10.96, 7.045], [1.47, 7.107, 9.239], [1.163, 4.566, 3.946], [3.998, 2.013, 9.239], [9.993, 4.54, 2.768], [3.556, 6.895, 1.681], [9.481, 2.719, 0.786], [3.705, 1.23, 2.091], [8.777, 7.974, 11.344], [7.5, 4.079, 1.758], [5.113, 8.168, 3.43], [11.206, 4.089, 7.566], [5.602, 10.799, 3.085], [10.949, 11.318, 3.148], [6.346, 1.979, 7.961], [1.45, 1.155, 4.576], [4.906, 6.87, 9.928], [3.726, 10.571, 10.02], [10.467, 5.012, 5.294], [5.081, 8.908, 8.708]], "Si": [[0.362, 1.378, 3.418], [9.414, 2.06, 10.655], [6.252, 9.314, 3.205], [8.488, 6.41, 11.127], [4.108, 11.064, 2.545], [0.518, 8.717, 0.749], [4.748, 1.721, 7.836], [2.977, 3.078, 9.883], [4.475, 6.754, 3.03], [1.07, 6.292, 10.587], [7.534, 8.998, 0.319], [2.407, 1.616, 1.157], [7.301, 1.015, 8.849], [2.758, 4.687, 3.757], [7.416, 5.746, 8.343], [0.854, 10.063, 6.424], [10.947, 4.154, 4.009], [2.708, 0.22, 4.935], [9.517, 10.569, 7.632], [2.929, 10.325, 0.028], [9.731, 10.464, 10.612], [9.113, 4.134, 1.483], [0.126, 3.758, 9.114], [0.859, 7.263, 7.748], [8.546, 8.832, 5.123], [6.336, 5.121, 1.317], [4.928, 10.514, 8.935], [11.166, 5.425, 6.682], [5.002, 5.255, 10.001], [11.055, 9.733, 3.554]]}}, "structure_relaxed_by_dft": {"cubic_cell_side_angstrom": 11.359, "positions_angstrom": {"B": [[3.872, 2.537, 5.431], [2.915, 5.743, 1.294], [7.94, 6.613, 6.532], [5.434, 8.125, 9.786]], "O": [[1.965, 9.044, 0.085], [7.907, 1.852, 10.115], [10.183, 0.643, 10.652], [3.994, 10.137, 1.233], [2.918, 4.639, 2.126], [1.521, 2.938, 9.203], [0.424, 8.895, 2.368], [6.19, 4.894, 8.943], [4.545, 0.101, 7.657], [6.356, 11.171, 9.415], [8.439, 6.038, 9.565], [0.549, 9.593, 4.922], [9.621, 9.103, 3.929], [9.725, 9.867, 9.091], [2.023, 0.276, 0.324], [3.633, 4.529, 9.548], [2.788, 2.779, 0.112], [7.147, 9.356, 4.54], [5.641, 5.696, 2.651], [6.263, 8.661, 10.741], [3.482, 3.498, 4.559], [5.278, 4.641, 0.157], [8.529, 0.468, 7.915], [8.904, 9.601, 6.507], [10.829, 9.729, 0.141], [7.103, 8.994, 1.874], [8.198, 5.285, 6.96], [10.779, 2.541, 4.045], [1.092, 8.796, 7.369], [0.213, 5.046, 10.067], [1.112, 1.959, 2.085], [1.355, 6.109, 6.67], [3.978, 1.218, 5.042], [2.305, 5.71, 0.088], [3.061, 10.586, 3.7], [7.109, 7.164, 7.525], [7.066, 6.316, 0.509], [4.164, 2.771, 6.747], [10.193, 2.955, 9.599], [8.44, 7.242, 5.448], [8.258, 10.397, 11.295], [10.639, 6.749, 7.559], [3.503, 6.101, 4.164], [9.459, 5.333, 0.454], [0.217, 7.201, 0.27], [2.276, 10.859, 6.316], [11.01, 10.98, 7.057], [1.468, 7.111, 9.248], [1.162, 4.572, 3.938], [4.006, 2.013, 9.26], [10.0, 4.545, 2.767], [3.547, 6.904, 1.68], [9.489, 2.716, 0.791], [3.701, 1.236, 2.092], [8.778, 7.974, 11.359], [7.502, 4.088, 1.755], [5.101, 8.194, 3.427], [11.215, 4.089, 7.57], [5.606, 10.818, 3.085], [10.954, 11.325, 3.143], [6.35, 1.983, 7.971], [1.45, 1.147, 4.57], [4.897, 6.873, 9.939], [3.735, 10.564, 10.023], [10.479, 5.022, 5.298], [5.091, 8.911, 8.707]], "Si": [[0.358, 1.382, 3.417], [9.422, 2.053, 10.667], [6.253, 9.33, 3.208], [8.502, 6.409, 11.126], [4.112, 11.076, 2.543], [0.522, 8.716, 0.753], [4.75, 1.725, 7.851], [2.976, 3.079, 9.891], [4.471, 6.776, 3.03], [1.073, 6.289, 10.595], [7.53, 8.999, 0.319], [2.404, 1.619, 1.157], [7.309, 1.017, 8.855], [2.759, 4.692, 3.76], [7.425, 5.749, 8.355], [0.86, 10.079, 6.433], [10.953, 4.162, 4.01], [2.713, 0.221, 4.935], [9.53, 10.576, 7.636], [2.932, 10.327, 0.023], [9.738, 10.457, 10.616], [9.117, 4.134, 1.484], [0.126, 3.75, 9.118], [0.863, 7.268, 7.755], [8.552, 8.841, 5.124], [6.334, 5.126, 1.312], [4.934, 10.516, 8.933], [11.177, 5.428, 6.689], [4.997, 5.259, 10.009], [11.063, 9.74, 3.556]]}}, "run_times": ["melt and quench on the learned potential PET-MAD-S 1.6 (with VASP's single points, to correct its pressure), 4 runs (97 to 100 atoms): 2,689 to 5,242 s each on 4 vCPUs (AMD EPYC, Intel Xeon).", "r²SCAN+rVV10 relaxation in VASP, 6 runs (97 to 102 atoms): 244 to 503 s each on 16 vCPUs (AMD EPYC).", "r²SCAN response to a field in VASP, 4 runs (97 to 102 atoms): 822 to 2,490 s each on 16 vCPUs (AMD EPYC).", "r²SCAN+rVV10 force constants in VASP, 4 runs (97 to 102 atoms): 440 to 667 s each on 16 vCPUs (AMD EPYC).", "r²SCAN+rVV10 elastic constants in VASP, 6 runs (97 to 102 atoms): 660 to 1,147 s each on 16 vCPUs (AMD EPYC, Intel Xeon).", "HSE06 levels in VASP, 4 runs (97 to 102 atoms): 103 to 166 s each on 16 vCPUs (AMD EPYC).", "r²SCAN optical spectrum in VASP, 4 runs (97 to 102 atoms): 359 to 606 s each on 16 vCPUs (AMD EPYC, Intel Xeon).", "melt and quench on the learned potential PET-MAD-S 1.6, 2 runs (102 atoms): 3,012 to 3,127 s each on 4 vCPUs (Intel Xeon).", "r²SCAN response to a field in VASP (again, by damped steps, as the Born charges had missed their sum rule), 3 runs (97 to 102 atoms): 1,709 to 2,538 s each on 16 vCPUs (AMD EPYC)."]}